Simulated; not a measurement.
{"series": "Co(EtCp)2* + H* → Co(EtCp)* + EtCpH* (EtCpH is 1-ethylcyclopentadiene, C7H10) (EtCp is ethylcyclopentadienyl, C7H9), on the clean faces of conductors", "what_changes": "the face", "about": "These values are gathered from the members' own records, and the series may have further members that aren't given here. A pair of members is compared in the methods that have both. The methods disagree on it if two put it in opposite orders, each by more than any stated margin, and it's otherwise too close to tell if one is within that margin. Signs are counted likewise. A percentage is null where the mean size is within the margin. Agreement between methods doesn't show that they're right.", "quantities": [{"quantity": "the reaction's energy, in eV", "methods_and_checks": ["Plane-wave PAW DFT. rev-vdW-DF2 made the structures and vibrations, from starts that learned potentials proposed, and r²SCAN+rVV10, optB88-vdW and RPBE are single points on those structures. optB88-vdW is close kin to rev-vdW-DF2, so their agreement shows little, and RPBE has no dispersion, so it binds large fragments too weakly. A star marks what is adsorbed. Each fragment is alone in its cell on a clean face, where a film that grows is crowded and rough. Energies are electronic, with no zero-point energy unless they say so. Against 9 binding energies of H, O and small molecules on Ru, Rh and Ir, derived from measurements, the mean absolute error was 0.33 eV (29% of the mean size) in rev-vdW-DF2, 0.49 (43%) in r²SCAN+rVV10, 0.33 (29%) in optB88-vdW and 0.29 (25%) in RPBE. In rev-vdW-DF2, all of them were too strong. RPBE's error is mostly that of NH₃ and two alkanes, which it binds too weakly or not at all. In rev-vdW-DF2, 7 differences between them of over 0.2 eV (0.61 on average) were 25% off, and 100% had the right sign. So rev-vdW-DF2 missed our pass mark (0.2 eV and 25%, with differences under 50% off and 85% right in sign). Trends between faces are barely tested. No measured case had a halogen, a precursor or a large ligand, or was on Mo or a compound. In all 26 whole reactions that were checked against tabulated enthalpies (of metal halides, carbonyls and RuO₄), all four methods put the way from the gaseous precursor to the film too far uphill, by a mean 1.6 to 1.9 eV a molecule (47% to 57% of the mean size). Their spread doesn't show this error, and how it's shared among the steps is unknown."], "members": [{"member": "Co(0001)", "note": "Co(EtCp)2* is taken as it lands from the gas, with no full bond from its Co to the slab. A form with one may be much lower, and may be the one in which it lands on another face.", "rev-vdW-DF2": -0.71, "r²SCAN+rVV10": -0.83, "optB88-vdW": -0.73, "RPBE": -0.29}, {"member": "CoAl(110)", "note": "Co(EtCp)2* is taken as it lands from the gas, with no full bond from its Co to the slab. A form with one may be much lower, and may be the one in which it lands on another face. Co(EtCp)* has a moment, but r²SCAN+rVV10 would make the whole slab a magnet. So that method ran without spin, and its energy includes rev-vdW-DF2's change with spin, of -0.03 eV.", "rev-vdW-DF2": -1.12, "r²SCAN+rVV10": -1.17, "optB88-vdW": -1.12, "RPBE": -0.87}, {"member": "CoSi₂(110)", "note": "Co(EtCp)2* is taken as it lands from the gas, with no full bond from its Co to the slab. A form with one may be much lower, and may be the one in which it lands on another face.", "rev-vdW-DF2": -1.86, "r²SCAN+rVV10": -2.09, "optB88-vdW": -1.77, "RPBE": -0.87}, {"member": "CoSi₂(111)", "note": "Co(EtCp)2* is taken as it lands from the gas, with no full bond from its Co to the slab. A form with one may be much lower, and may be the one in which it lands on another face.", "rev-vdW-DF2": -1.4, "r²SCAN+rVV10": -1.51, "optB88-vdW": -1.16, "RPBE": -0.52}], "agreement": {"margin": 0.05, "all methods but RPBE": {"on_each_member's_sign": {"agree": 4, "disagree": 0}, "on_each_pair's_order": {"agree": 5, "disagree": 0, "too_close_to_tell": 1}}, "all methods": {"on_each_member's_sign": {"agree": 4, "disagree": 0}, "on_each_pair's_order": {"agree": 4, "disagree": 1, "too_close_to_tell": 1}}, "r²SCAN+rVV10 against rev-vdW-DF2": {"on_each_member's_sign": {"agree": 4, "disagree": 0}, "on_each_pair's_order": {"agree": 6, "disagree": 0}, "mean_difference": -0.127, "mean_absolute_difference_as_percent_of_the_mean_size": 10.0, "mean_absolute_difference_in_changes_between_members_as_percent_of_their_mean_size": 14.7}, "optB88-vdW against rev-vdW-DF2": {"on_each_member's_sign": {"agree": 4, "disagree": 0}, "on_each_pair's_order": {"agree": 5, "disagree": 0, "too_close_to_tell": 1}, "mean_difference": 0.0775, "mean_absolute_difference_as_percent_of_the_mean_size": 6.9, "mean_absolute_difference_in_changes_between_members_as_percent_of_their_mean_size": 23.3}, "RPBE against rev-vdW-DF2": {"on_each_member's_sign": {"agree": 4, "disagree": 0}, "on_each_pair's_order": {"agree": 4, "disagree": 1, "too_close_to_tell": 1}, "mean_difference": 0.635, "mean_absolute_difference_as_percent_of_the_mean_size": 49.9, "mean_absolute_difference_in_changes_between_members_as_percent_of_their_mean_size": 71.8}}}, {"quantity": "the barrier, as the rise from the reactants to the highest of them, the top and the products, in eV", "methods_and_checks": ["Plane-wave PAW DFT. rev-vdW-DF2 made the structures and vibrations, from starts that learned potentials proposed, and r²SCAN+rVV10, optB88-vdW and RPBE are single points on those structures. optB88-vdW is close kin to rev-vdW-DF2, so their agreement shows little, and RPBE has no dispersion, so it binds large fragments too weakly. A star marks what is adsorbed. Each fragment is alone in its cell on a clean face, where a film that grows is crowded and rough. Energies are electronic, with no zero-point energy unless they say so. Against 15 barriers of small molecules on Ru, Rh, Ir and NiAl, derived from measurements (three are those of functionals that match molecular beams, one of them RPBE), the mean absolute error was 0.41 eV (46% of the mean size) in rev-vdW-DF2, 0.50 (55%) in r²SCAN+rVV10, 0.35 (39%) in optB88-vdW and 0.16 (18%) in RPBE. On average rev-vdW-DF2 put the 7 from the gas 0.56 eV (77%) too low, the 5 splittings on the surface 0.29 eV (31%) too low and the 3 recombinations 0.28 eV (22%) too high. In rev-vdW-DF2, 29 differences between them of over 0.2 eV (0.87 on average) were 58% off, and 86% had the right sign. So rev-vdW-DF2 missed our pass mark (0.2 eV and 25%, with differences under 50% off and 85% right in sign). RPBE met it. Trends between faces are barely tested. No measured case had a halogen, a precursor or a large ligand, or was on Mo or a silicide. In all 26 whole reactions that were checked against tabulated enthalpies (of metal halides, carbonyls and RuO₄), all four methods put the way from the gaseous precursor to the film too far uphill, by a mean 1.6 to 1.9 eV a molecule (47% to 57% of the mean size). Their spread doesn't show this error, and how it's shared among the steps is unknown."], "members": [{"member": "Co(0001)", "note": "On the lowest proposed path DFT couldn't converge this step's saddle, so the barrier is only an estimate, which may be too high or too low. Co(EtCp)2* is taken as it lands from the gas, with no full bond from its Co to the slab. A form with one may be much lower, and may be the one in which it lands on another face. The top changes the cell's moment by -1.8 μB in rev-vdW-DF2, but by +1.6 in r²SCAN+rVV10, so their magnetic states may differ. ", "rev-vdW-DF2": 1.25, "r²SCAN+rVV10": 1.32, "optB88-vdW": 1.32, "RPBE": 1.66}, {"member": "CoAl(110)", "note": "The reactants are still whole on both sides of this saddle, so it only changes how they're bound. Co(EtCp)2* is taken as it lands from the gas, with no full bond from its Co to the slab. A form with one may be much lower, and may be the one in which it lands on another face. Co(EtCp)* has a moment, but r²SCAN+rVV10 would make the whole slab a magnet. So that method ran without spin, and its energy includes rev-vdW-DF2's change with spin, of -0.03 eV. The top has a moment, but r²SCAN+rVV10 would make the whole slab a magnet. So that method ran without spin, and its energy includes rev-vdW-DF2's change with spin, of -0.18 eV. ", "rev-vdW-DF2": 1.34, "optB88-vdW": 1.25, "RPBE": 1.22}, {"member": "CoSi₂(110)", "note": "The reactants are still whole on both sides of this saddle, so it only changes how they're bound. Co(EtCp)2* is taken as it lands from the gas, with no full bond from its Co to the slab. A form with one may be much lower, and may be the one in which it lands on another face.", "rev-vdW-DF2": 1.65, "r²SCAN+rVV10": 1.51, "optB88-vdW": 1.67, "RPBE": 2.05}, {"member": "CoSi₂(111)", "note": "On the lowest proposed path DFT couldn't converge this step's saddle, so the barrier is only an estimate, which may be too high or too low. Co(EtCp)2* is taken as it lands from the gas, with no full bond from its Co to the slab. A form with one may be much lower, and may be the one in which it lands on another face. ", "rev-vdW-DF2": 2.23, "r²SCAN+rVV10": 2.16, "optB88-vdW": 2.19, "RPBE": 2.42}]}]}